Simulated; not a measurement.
{"formula": "AgPO2F2", "space_group": "C2/c", "property": "phonon spectrum", "method": {"name": "harmonic phonons by finite displacements in r²SCAN", "program": "Our DFT code for the forces and phonopy 4.13 for the dynamical matrices, with our own scripts for the force constants, their interpolation and the sums", "known_error": "In our tests of r²SCAN, 11 of 136 crystals with a measured structure had an imaginary mode, and in 7 crystals whose lowest mode was at 20i to 73i cm⁻¹, VASP's lay within 9 cm⁻¹ of it. Those tests had phonopy's usual interpolation, and not this one, which hasn't been tested against measurement. It's least sure for the softest sound waves, which it can make too stiff or too soft, above all in layers, chains or molecules."}, "notes": ["The force constants are from frozen waves at 6 distinct wavevectors, on a superlattice that is at least 11 Å across.", "The LO–TO splitting is from Born charges and ε∞ found by perturbation theory in our DFT code with r²SCAN.", "The zone's boundary is listed only where a wave doubles the cell.", "A negative frequency is an imaginary one.", "Wavevectors q are in the reciprocal axes of the conventional cell. After ≡ comes the shortest equivalent one.", "The remaining notes are on the crystal's structure and ground state.", "r²SCAN puts Cu's and Ag's filled d levels too high, so such a compound's gap is typically 0.8 to 1.5 eV too narrow, and can close."], "caution": "Some of these results are doubtful; see the notes after them.", "structure": {"cell": {"a": 11.615, "b": 24.221, "c": 5.985, "beta": 116.49}, "sites": [["Ag", "8f", 0.0715, 0.0585, 0.0291], ["Ag", "8f", 0.1634, 0.1875, 0.8926], ["P", "4e", 0, 0.1882, 0.25], ["P", "4e", 0, 0.6851, 0.25], ["P", "8f", 0.241, 0.0686, 0.687], ["O", "8f", 0.0034, 0.1574, 0.0375], ["O", "8f", 0.123, 0.2838, 0.8693], ["O", "8f", 0.1351, 0.0383, 0.4774], ["O", "8f", 0.2202, 0.0899, 0.8991], ["F", "8f", 0.0065, 0.3565, 0.559], ["F", "8f", 0.1136, 0.2297, 0.355], ["F", "8f", 0.1367, 0.4673, 0.2137], ["F", "8f", 0.2163, 0.3831, 0.4291]], "relaxed_in": "r²SCAN", "starting_structure": "a calculated one from the Materials Project"}, "values": {"has_imaginary_modes": true, "most_imaginary_frequency_cm-1": -20, "most_imaginary_at": "q = (1/2, 1/2, 1/2)", "highest_frequency_cm-1": 1270, "optical_frequencies_at_gamma_cm-1": [-10, 12, 18, 18, 20, 28, 29, 34, 34, 35, 36, 38, 39, 40, 43, 44, 48, 49, 50, 52, 53, 54, 55, 56, 57, 59, 61, 63, 63, 65, 68, 72, 80, 81, 84, 86, 90, 95, 97, 100, 102, 103, 106, 107, 107, 109, 115, 116, 117, 121, 128, 129, 130, 135, 141, 150, 150, 151, 152, 153, 154, 165, 167, 170, 171, 171, 183, 207, 233, 332, 332, 344, 348, 349, 350, 352, 352, 354, 358, 360, 364, 367, 368, 370, 378, 468, 468, 470, 476, 478, 483, 485, 486, 492, 492, 495, 495, 495, 496, 499, 501, 503, 506, 509, 514, 515, 517, 519, 525, 843, 845, 848, 849, 851, 855, 857, 860, 891, 899, 900, 903, 919, 922, 925, 939, 1093, 1095, 1099, 1112, 1113, 1135, 1138, 1157, 1198, 1209, 1218, 1218, 1219, 1221, 1227, 1269], "frequencies_at_zone_boundary_cm-1": {"q = (1/2, 1/2, 1/2)": [-20, 20, 21, 23, 24, 27, 30, 31, 34, 34, 35, 35, 36, 38, 39, 40, 41, 45, 45, 47, 48, 49, 55, 55, 56, 57, 58, 58, 60, 63, 64, 65, 66, 68, 68, 73, 77, 78, 85, 85, 91, 92, 97, 98, 100, 105, 106, 108, 117, 118, 121, 121, 125, 126, 128, 131, 133, 134, 146, 148, 149, 151, 152, 154, 174, 175, 179, 180, 190, 194, 207, 231, 333, 334, 348, 348, 351, 352, 355, 356, 356, 356, 360, 360, 368, 369, 370, 373, 470, 470, 473, 473, 478, 479, 483, 483, 493, 493, 494, 496, 498, 498, 500, 502, 505, 506, 510, 514, 514, 515, 518, 524, 841, 845, 850, 851, 852, 852, 852, 854, 890, 903, 910, 911, 921, 925, 928, 930, 1094, 1094, 1105, 1108, 1113, 1119, 1126, 1139, 1210, 1210, 1219, 1224, 1232, 1253, 1264, 1267], "q = (1, 0, 0) ≡ (0, 1, 0)": [-9, -5, 2, 12, 16, 18, 20, 26, 26, 29, 33, 34, 34, 35, 36, 40, 41, 42, 45, 45, 50, 51, 52, 53, 53, 53, 59, 59, 59, 61, 61, 65, 65, 66, 74, 79, 80, 83, 84, 89, 94, 97, 99, 101, 104, 106, 109, 110, 110, 112, 116, 124, 128, 128, 129, 134, 135, 139, 145, 150, 154, 154, 156, 158, 165, 168, 171, 172, 174, 182, 208, 233, 332, 332, 345, 348, 349, 350, 352, 352, 354, 358, 360, 362, 367, 367, 376, 376, 468, 468, 470, 478, 482, 484, 486, 487, 491, 493, 495, 496, 496, 498, 501, 501, 503, 504, 514, 515, 517, 517, 519, 528, 845, 845, 849, 851, 853, 856, 858, 860, 891, 900, 900, 906, 917, 927, 931, 939, 1093, 1096, 1099, 1107, 1125, 1139, 1148, 1156, 1198, 1208, 1218, 1218, 1219, 1229, 1230, 1269], "q = (1, 0, 1/2)": [-7, -7, 17, 17, 24, 24, 26, 26, 30, 30, 35, 35, 38, 38, 41, 41, 44, 44, 46, 46, 50, 50, 53, 53, 56, 56, 59, 59, 64, 64, 67, 67, 69, 69, 79, 79, 80, 80, 82, 82, 85, 85, 97, 97, 102, 102, 107, 107, 117, 117, 120, 120, 125, 125, 130, 130, 133, 133, 146, 146, 148, 148, 156, 156, 175, 175, 178, 178, 190, 190, 222, 222, 334, 334, 348, 348, 352, 352, 356, 356, 357, 357, 361, 361, 366, 366, 374, 374, 470, 470, 474, 474, 478, 478, 483, 483, 493, 493, 494, 494, 499, 499, 500, 500, 507, 507, 510, 510, 515, 515, 522, 522, 843, 843, 851, 851, 852, 852, 853, 853, 898, 898, 910, 910, 920, 920, 931, 931, 1101, 1101, 1105, 1105, 1112, 1112, 1131, 1131, 1210, 1210, 1227, 1227, 1235, 1235, 1269, 1269], "q = (0, 0, 1/2)": [-7, -7, 19, 19, 24, 24, 28, 28, 31, 31, 33, 33, 37, 37, 41, 41, 45, 45, 45, 45, 51, 51, 53, 53, 54, 54, 61, 61, 63, 63, 67, 67, 71, 71, 73, 73, 79, 79, 84, 84, 87, 87, 98, 98, 102, 102, 106, 106, 116, 116, 122, 122, 125, 125, 130, 130, 133, 133, 144, 144, 148, 148, 157, 157, 176, 176, 178, 178, 191, 191, 222, 222, 334, 334, 348, 348, 352, 352, 356, 356, 357, 357, 361, 361, 366, 366, 374, 374, 470, 470, 474, 474, 478, 478, 483, 483, 492, 492, 495, 495, 499, 499, 501, 501, 507, 507, 509, 509, 515, 515, 522, 522, 843, 843, 851, 851, 852, 852, 853, 853, 898, 898, 910, 910, 922, 922, 930, 930, 1102, 1102, 1104, 1104, 1112, 1112, 1131, 1131, 1210, 1210, 1227, 1227, 1234, 1234, 1270, 1270], "q = (1/2, 1/2, 0)": [8, 11, 13, 14, 18, 20, 22, 24, 24, 27, 29, 30, 33, 36, 38, 40, 41, 44, 45, 46, 51, 51, 53, 55, 56, 57, 59, 60, 62, 63, 63, 65, 66, 67, 73, 73, 81, 82, 82, 86, 91, 97, 97, 102, 104, 105, 108, 110, 111, 113, 113, 116, 121, 128, 130, 133, 135, 143, 145, 148, 152, 153, 155, 155, 166, 168, 169, 174, 176, 182, 225, 226, 332, 332, 345, 348, 350, 350, 352, 352, 354, 358, 360, 362, 365, 371, 373, 374, 468, 468, 470, 478, 480, 483, 486, 489, 492, 493, 493, 495, 496, 498, 500, 503, 506, 507, 507, 512, 516, 517, 523, 523, 844, 844, 849, 850, 850, 856, 858, 860, 899, 900, 900, 903, 920, 922, 926, 938, 1093, 1095, 1109, 1111, 1117, 1136, 1143, 1154, 1200, 1211, 1216, 1216, 1218, 1220, 1262, 1264]}, "dispersion_cm-1": {"(ζ, 0, 0)": {"ζ = 0": [-10, 0, 0, 0, 12, 18, 18, 20, 27, 29, 34, 34, 35, 36, 38, 39, 40, "…", 1218, 1219, 1221, 1256, 1269], "ζ = 1/2*": [10, 10, 13, 16, 17, 19, 21, 24, 26, 28, 29, 31, 33, 34, 39, "…", 1216, 1218, 1220, 1261, 1265], "ζ = 1": [-9, -5, 2, 12, 15, 18, 20, 26, 26, 29, 33, 34, 34, 35, 36, "…", 1218, 1219, 1229, 1230, 1269]}, "(0, ζ, 0)": {"ζ = 0": [-10, 0, 0, 0, 12, 18, 18, 20, 27, 29, 34, 34, 35, 36, 38, 39, 40, "…", 1218, 1219, 1227, 1230, 1269], "ζ = 1/4*": [-10, -1, 4, 8, 11, 17, 18, 21, 27, 30, 34, 34, 35, 36, 38, "…", 1218, 1219, 1228, 1230, 1269], "ζ = 1/2*": [-10, -2, 6, 10, 15, 16, 18, 21, 26, 31, 34, 34, 35, 35, 37, "…", 1218, 1219, 1228, 1230, 1269], "ζ = 1": [-9, -5, 2, 12, 15, 18, 20, 26, 26, 29, 33, 34, 34, 35, 36, "…", 1218, 1219, 1229, 1230, 1269]}, "(0, 0, ζ)": {"ζ = 0": [-10, 0, 0, 0, 12, 18, 18, 20, 27, 29, 34, 34, 35, 36, 38, 39, 40, "…", 1219, 1221, 1226, 1259, 1269], "ζ = 1/4*": [3, 7, 14, 15, 18, 20, 28, 30, 31, 33, 35, 35, 35, 37, 37, "…", 1224, 1231, 1235, 1264, 1267], "ζ = 5/12*": [-10, 7, 17, 19, 23, 23, 27, 28, 31, 32, 33, 35, 36, 39, 40, 41, "…", 1228, 1232, 1236, 1269, 1269], "ζ = 1/2": [-7, -7, 19, 19, 24, 24, 28, 28, 31, 31, 33, 33, 37, 37, 41, 41, 45, 45, 45, 45, 51, 51, 53, 53, 54, 54, 61, 61, 63, 63, "…", 1131, 1131, 1210, 1210, 1227, 1227, 1234, 1234, 1270, 1270]}}, "density_of_states": {"bin_width_cm-1": 100, "percent_of_modes": [30, 18, 1, 11, 10, 7, 0, 0, 6, 5, 1, 4, 6], "percent_imaginary": 0.5}, "mean_frequency_cm-1": null, "zero_point_energy_meV_per_atom": null, "vibrational_entropy_J_per_K_mol_atoms": null, "isochoric_heat_capacity_J_per_K_mol_atoms": null}, "ground_state": {"method": "r²SCAN", "program": "our DFT code", "energy_above_hull_meV_per_atom": 0, "magnetic_order": "none"}, "notes_on_the_results": {"notes": ["For the interpolation, each force constant, apart from the dipoles' part, which is summed by Ewald's method, is shared among its pair's periodic images, with weights that fall as the seventh power of their distance, and the shares are then adjusted to meet Born and Huang's conditions of rotational invariance and zero stress. That leaves the modes at the superlattice's own wavevectors as they were calculated.", "There are imaginary modes at 5 of the 6 wavevectors that were calculated. The lowest calculated mode is 20i cm⁻¹ at q = (1/2, 1/2, 1/2). It has 68% of its kinetic energy on F, 16% on Ag and 10% on P. F moves furthest. So the crystal would probably distort at 0 K, unless zero-point motion prevents it. Heat can make such a structure stable, which harmonic phonons can't show.", "The optical frequencies at Γ are without the shift of the longitudinal modes, which takes none above the highest.", "The sums over the modes don't count as values, since they need every mode to be real. With every imaginary mode, which is 0.5% of all, taken as a real one of the same size, the sums over the zone give a mean frequency of 395 cm⁻¹, a zero-point energy of 73.4 meV per atom, and at 298 K an entropy of 29.4 and a heat capacity of 18.1 J/(K·mol of atoms). The lowest gap in the spectrum runs from 194 to 207 cm⁻¹.", "The dispersion's lines are in the reciprocal axes of the conventional cell, and run from Γ up to the wave that doubles the primitive cell. A point with * is interpolated, which is least sure for the lowest branches, and can make a real mode imaginary, or an imaginary one real. At ζ = 0 the longitudinal modes have their shift for that direction. Only the lowest and the highest modes are listed, and … stands for the rest."]}, "run_times": {"this_property": ["Our DFT code, r²SCAN single point, 330 runs: from 32 s (48 atoms, 48 k-points) to 6.8 min (96 atoms, 24 k-points) on 16 vCPUs, summing to 13 h.", "Our DFT code, r²SCAN DFPT permittivity and Born charges with their ground state (48 atoms, 24 k-points, further k-points of its own for the field's response): 2.0 min on 16 vCPUs (Intel Xeon 6975P-C).", "phonopy, phonon spectrum and thermal properties from given force constants (48 atoms): 60 s on 4 vCPUs (Intel Xeon).", "phonopy, phonon spectrum and thermal properties from given force constants (48 atoms): 3.0 min on 1 vCPU (Intel Xeon).", "phonopy, phonon density of states from given force constants (48 atoms): 40 s on 1 vCPU (Intel Xeon).", "phonopy, phonon dispersion from given force constants (48 atoms): 2 s on 1 vCPU (Intel Xeon).", "Together these used 213 vCPU-hours."]}}